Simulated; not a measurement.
{"formula": "Ba2Ca(BO3)2", "space_group": "C2/m", "property": "Seebeck coefficient against doping and temperature", "of": {"carriers": "electrons"}, "method": {"name": "Boltzmann equation at a constant relaxation time, on HSE06's bands with spin–orbit coupling, as our own script fitted them to its levels and r²SCAN's", "program": "The DFT code and BoltzTraP2 26.3.1"}, "notes": ["BoltzTraP2 interpolated the bands from 233 k-points that symmetry leaves distinct, and misses further points near the edges by about 1 meV.", "Each mass is that of one parabolic band with as many electrons and the same conductivity or Seebeck coefficient.", "The values without an axis are for grains of all orientations side by side. In so low a symmetry the axes are the conductivity's principal ones, which are found anew at each doping and temperature.", "While one sign of carrier conducts, the coefficient depends on how the relaxation time changes with energy, and not on its length. The second set of values has scattering in proportion to the density of states, which in doped crystals missed measurements by more, nearly always falling short, and sometimes had the wrong sign.", "The highest power factor is sought among the dopings of 10¹⁷ to 10²¹ per cm³ that give the coefficient the carriers' own sign, and leave the Fermi level within 0.5 eV of the gap.", "Doping only moves the Fermi level in the static crystal's bands, which is crude at 10²¹ per cm³. Phonon drag and polarons are left out, and whether the crystal can be so doped or so heated isn't calculated.", "The remaining notes are on the crystal's structure and ground state.", "The gap in r²SCAN is typically 20 to 30% too narrow, by our tests."], "caution": "Some of these results are doubtful; see the notes after them.", "structure": {"cell": {"a": 9.674, "b": 5.446, "c": 6.64, "beta": 119.52}, "sites": [["Ba", "4i", 0.2115, 0, 0.6843], ["Ca", "2a", 0, 0, 0], ["B", "4i", 0.4371, 0, 0.2449], ["O", "4i", 0.2771, 0, 0.1763], ["O", "8j", 0.0176, 0.2805, 0.2733]], "relaxed_in": "r²SCAN", "starting_structure": "a measured one from the Crystallography Open Database"}, "values": {"net_doping_per_cm3": [1e+18, 1e+19, 1e+20, 1e+21], "seebeck_coefficient_microvolt_per_K": {"300 K": [-464, -270, -104, -26], "600 K": [-556, -359, -174, -52], "900 K": [-611, -414, -223, -78]}, "seebeck_coefficient_with_scattering_by_density_of_states_microvolt_per_K": {"300 K": [-411, -220, -70, -9], "600 K": [-503, -307, -128, -19], "900 K": [-555, -358, -170, -31]}, "seebeck_coefficient_by_axis_microvolt_per_K": {"best conducting": {"300 K": [-462, -268, -102, -24], "600 K": [-553, -356, -171, -49], "900 K": [-606, -409, -218, -73]}, "second": {"300 K": [-466, -271, -106, -28], "600 K": [-559, -362, -178, -56], "900 K": [-616, -418, -228, -83]}, "third": {"300 K": [-466, -272, -107, -28], "600 K": [-561, -364, -179, -55], "900 K": [-617, -420, -229, -81]}}, "conductivity_over_relaxation_time_1e18_per_ohm_m_s": {"300 K": [0.037, 0.37, 3.5, 27], "600 K": [0.035, 0.34, 3.3, 27], "900 K": [0.032, 0.32, 3.2, 26]}, "conductivity_over_relaxation_time_by_axis_1e18_per_ohm_m_s": {"best conducting": {"300 K": [0.059, 0.58, 5.5, 39], "600 K": [0.054, 0.54, 5.1, 38], "900 K": [0.05, 0.5, 4.8, 37]}, "second": {"300 K": [0.029, 0.29, 2.8, 24], "600 K": [0.028, 0.28, 2.7, 23], "900 K": [0.027, 0.27, 2.6, 23]}, "third": {"300 K": [0.023, 0.22, 2.2, 19], "600 K": [0.022, 0.22, 2.1, 18], "900 K": [0.021, 0.21, 2.1, 18]}}, "fermi_level_above_the_conduction_band_bottom_eV": {"300 K": [-0.08, -0.01, 0.09, 0.39], "600 K": [-0.21, -0.08, 0.06, 0.38], "900 K": [-0.36, -0.18, 0.02, 0.36]}, "conductivity_mass_in_electron_masses": {"300 K": [0.76, 0.77, 0.81, 1.0], "600 K": [0.81, 0.82, 0.85, 1.1], "900 K": [0.87, 0.87, 0.89, 1.1]}, "seebeck_mass_in_electron_masses": {"300 K": [0.8, 0.8, 0.81, 0.88], "600 K": [0.81, 0.82, 0.83, 0.88], "900 K": [0.83, 0.83, 0.84, 0.9]}, "highest_power_factor_over_relaxation_time_1e10_W_per_m_K2_s": {"300 K": 3.9, "600 K": 11, "900 K": 18}, "doping_at_that_power_factor_per_cm3": {"300 K": 6e+19, "600 K": 2e+20, "900 K": 3e+20}, "seebeck_coefficient_at_that_power_factor_microvolt_per_K": {"300 K": -137, "600 K": -135, "900 K": -140}, "gap_of_these_bands_eV": 5.9}, "ground_state": {"method": "r²SCAN", "program": "dft", "energy_above_hull_meV_per_atom": 0, "magnetic_order": "none"}, "notes_on_the_results": {"notes": ["The bands are r²SCAN's, corrected by a fit to HSE06's own levels at 56 k-points. Near the edges the fit misses a point that is left out of it by about 2 meV, on average.", "The bands have a gap of 5.90 eV, against a gap of 4.82 eV in r²SCAN with spin–orbit coupling.", "Within 0.3 eV of their bottom, the conduction bands have minima at Γ (one valley)."], "on_the_method": {"known_error": "In our only tests with gaps over 1 eV in r²SCAN, on three oxides and TiCoSb, whose gaps reach 2.2 eV, it fell short of all 14 measured coefficients, typically by a third."}}, "run_times": {"this_property": ["r²SCAN+SOC single point with band energies, 6 runs (11 atoms, 60 k-points): from 7 s (bands at 14 k-points) to 22 s (bands at 85 k-points) on 16 vCPUs (AMD EPYC), summing to 78 s.", "Gaussian-process model of a hybrid's correction to the bands, 3 runs: 1 to 3 s each on 4 vCPUs (AMD EPYC), summing to 6 s.", "HSE06+SOC single point with band energies, 2 runs (11 atoms, 36 k-points, light settings): 81 s (bands at 19 k-points) and 90 s (bands at 24 k-points) on 16 vCPUs (AMD EPYC).", "BoltzTraP2, band interpolation and Boltzmann transport (11 atoms, 10 bands, 233 irreducible k-points): 12 s on 4 vCPUs (AMD EPYC).", "BoltzTraP2, band interpolation and search for valleys (11 atoms, 10 bands, 233 irreducible k-points): 3 s on 4 vCPUs (AMD EPYC).", "Together these used 68 vCPU-minutes."]}}